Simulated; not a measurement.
{"title": "Selective deposition: H₂ [hydrogen] on what Ru(EtCp)₂ [bis(ethylcyclopentadienyl)ruthenium] leaves on amorphous Al₂O₃ with 7.2 OH per nm²", "notation": "A star marks what is bound to the surface. EtCp is ethylcyclopentadienyl. Where an atom is called the face's, it may be the fragment's.", "series": [{"series": "Selective deposition: H₂ [hydrogen] on what Ru(EtCp)₂ [bis(ethylcyclopentadienyl)ruthenium] leaves on each surface", "what_changes": "the surface"}, {"series": "Selective deposition: H₂ [hydrogen] on what each precursor leaves on amorphous Al₂O₃ with 7.2 OH per nm²", "what_changes": "the precursor"}, {"series": "Selective deposition: each co-reactant on what Ru(EtCp)₂ [bis(ethylcyclopentadienyl)ruthenium] leaves on amorphous Al₂O₃ with 7.2 OH per nm²", "what_changes": "the co-reactant"}], "method": {"slab": "The slab was cut from a glass that the learned potential PET-MAD-S 1.6 quenched from the melt, and that r²SCAN+rVV10 relaxed to zero stress. Its lower part is held, and carries three split water molecules. That potential placed the water, and annealed the slab, and r²SCAN+rVV10 then chose among several forms. It carries the product of the fastest first reaction that was found, O–H* + Ru(EtCp)₂ → O–Ru(EtCp)* + EtCpH. For this record DFT relaxed all but the 52 held atoms of the slab's 127 (Al₃₆RuC₇H₂₂O₆₁), in a periodic cell of 10.36 by 10.70 Å at 90° (1.11 nm²) that is 30 Å high.", "dft": "Plane-wave PAW DFT, with a cutoff of 540 eV (around which the plane waves fade out), the Γ point alone, Gaussian smearing of 0.01 eV and a dipole correction. Each gas is one molecule in a box, at the same cutoff. Structures were converged on r²SCAN+rVV10's own forces, to 0.03 eV/Å unless a doubt says otherwise, by our optimiser, in which a learned potential only chooses the next point. Each energy is then a single point with a search for lower electronic states, magnetic ones included. The values in HSE06-D3(BJ), optB88-vdW, rev-vdW-DF2 and ωB97M-V are such single points on r²SCAN+rVV10's structures, and not those methods' own minima or saddles.", "search_for_poses": "The bound state is the lowest unreacted one that the searches for reactions met, so only places near the reacting sites were tried.", "search_for_reactions": "The sorts of reaction were chosen by rule, from the molecule's groups and the face's sites. Each was searched with the potential PET-MAD (PET-MAD-S 1.6, learned from r²SCAN without spin), with D3(BJ) added, from many docked starts at a few sites of each kind, by climbing from half-made bonds and by driving them. A second search with a learned potential proposed further paths. DFT followed the likeliest paths of the likeliest sorts, going by their tops and by how firmly their products are held. A product is its own path's, and a lower one may lie at another site. A saddle has a negative curvature in DFT, and was followed down on both sides. No barrier was searched for between the gas, the bound state and a path's own start. A lower path, or another reaction altogether, may exist.", "warnings": "The optimiser's points go through the program's interface for dynamics, which can warn of a trajectory's energy whenever the search jumps to an unrelated structure. A real change of electronic state at a given structure shows against its single point, and is then listed as a doubt.", "states": "All of these are r²SCAN+rVV10's, unless a key names another method. An atom's number is its place in the cell, and a bonded neighbour is any atom within about 1.3 times the sum of the covalent radii, which at a saddle can be a mere contact. Energies count from the surface before the step, with any arriving gas far away. An imaginary wavenumber is from DFT's curvature along a direction that the optimiser's model gave, so its size is a lower limit. Atoms' moments are Hirshfeld's. A slab's gap and edges are those of the whole thin slab at its k-points, surface states and underside included, so they aren't the material's own. Where a molecule has no bound empty level, its LUMO is a state of its box. The dipole is the whole cell's, and is positive where its positive end is on top. Lists of vibrations hold the other atoms still, and so can give a smaller imaginary one. Positions are those of the molecule and the atoms that hold it, with the vacuum along +z."}, "known_errors": ["This method's transition states missed our check against measurements: r²SCAN+rVV10 put 18 of 19, mostly of small molecules on silicon and metals, lower against the gas than experiments do, and was off by 0.38 eV on average (76% of their mean size, or 3.7 decades in a rate at 250 °C), and rev-vdW-DF2 by 0.30 eV (59%). A second check judged r²SCAN+rVV10's mean errors by pass marks that we fixed beforehand. Its measurements are mostly of small molecules, and its desorptions mostly of weakly bound ones, near 200 K. The 55 free-energy barriers to desorption from metals were 22% off, mostly too high, which passes, but is no better than guessing one value for all (rev-vdW-DF2 was 30% off, mostly too low, and misses). Without Au and Ag r²SCAN+rVV10's error is 32%, which would miss. The 31 on bare oxides and graphite were 18% off, which passes (rev-vdW-DF2 was 29% off, and misses). The 20 prefactors of desorption were 1.5 decades off, mostly too high, which only just passes, but is no better than guessing one value for all. The 16 free-energy barriers to a first reaction on metals were 26% off, mostly too low, which misses (rev-vdW-DF2 was 26% off, mostly too low, and misses). The 14 free-energy barriers to a layer's decomposition on metals were 51% off, mostly too high, which misses, and is no better than guessing one value for all (rev-vdW-DF2 was 50% off, and misses). The worst was four times too high, in a perfect layer that left its fragments no free site, and 3 more layers gave no value. The 10 chances that a precursor reacts at a collision were 4.2 decades off, too high in 8, which misses, and is no better than guessing one value for all (rev-vdW-DF2 was 4.0 decades off, too high in 8, and misses). About half of those references are our estimates from the dose that saturates a face, whereas the calculation is for its best site. The 12 chances that H₂ or CH₄ reacts at a collision with a metal were 1.6 decades off, too high in 12, which passes (rev-vdW-DF2 was 1.0 decades off, too high in 10, and passes). The 43 full layers' densities were 27% off, which misses. On metals the outcome was right for 42 of 43 molecules that react on heating, and 18 of 27 that leave whole, which misses. Another 5 of its slowest cases hadn't ended. No rate was checked for a precursor of Mo, Ru or Hf, on a native oxide, or for any precursor on a layer.", "In r²SCAN+rVV10, 39 bound states moved by 0.02 eV on average (1% of the binding), and by 0.2 eV at most. The tops of 34 fastest reactions moved by 0.11 eV (11% of the barrier): four were lower by 0.1 to 0.5 eV, and three were higher, the worst by 0.8 and 1.2 eV. Once a slower reaction's top fell by 0.5 eV, which made it the fastest. Both searches share their potentials and their rules for sites, so they can miss the same path.", "Outside the rates, energies are electronic ones, extrapolated to no smearing, with no zero-point, thermal or entropy terms and no spin–orbit coupling. They hold for this slab and coverage, and the slab's size wasn't varied for this case.", "The face is one ideal slab, without steps, defects or impurities other than any that its description names, and it carries one such molecule in each cell.", "These are calculated steps on ideal slabs, and no forecast of whether or where a film grows, even where the methods agree. A rule that we built on such steps called 22 of 50 published cases of selective deposition rightly (44%), where always saying “no selectivity” gets 25.", "The Al₂O₃ slab isn't in its lowest form. The values here count from the slab as it was prepared, unless they say otherwise."], "doubts": ["This is one patch of 1.1 nm² of one glass, whose sites differ from each other and from other patches'.", "Some of these results are doubtful; see the notes after them."], "binding": {"value": {"quantity": "adsorption energy, which is negative where it binds. With its sign turned it's the barrier to desorption, if none lies in the way of adsorption", "eV": {"r²SCAN+rVV10": -0.22, "HSE06-D3(BJ)": -0.19, "optB88-vdW": -0.11, "rev-vdW-DF2": -0.15, "ωB97M-V": -0.21}, "agreement": "The slab's 5 methods with dispersion agree on the sign, and span 0.11 eV, or 50% of r²SCAN+rVV10's value."}, "held_by": "2 bonds between its H and the face's Ru", "shortest_distances_Å": {"its H to the face's Ru": 1.68}, "its_most_stretched_bond": "H–H, by 20%", "states": {"the surface alone": {"bonded_neighbours_Å": {"Ru111": "O100 2.06, O86 2.28, C117 2.08, C116 2.09, C113 2.10, C118 2.12, C112 2.14"}, "bader_charges_e": {"Ru111": 0.81}, "gap_eV": {"r²SCAN+rVV10": 2.23, "HSE06-D3(BJ)": 3.57}, "band_edges_from_the_vacuum_eV": {"r²SCAN+rVV10": {"highest_filled": -4.62, "lowest_empty": -2.39}, "HSE06-D3(BJ)": {"highest_filled": -5.43, "lowest_empty": -1.86}}, "dipole_e_Å": -0.16}, "the free molecule": {"bonded_neighbours_Å": {"H128": "H129 0.74", "H129": "H128 0.74"}, "bader_charges_e": {"H128": 0.0, "H129": 0.0}, "homo_lumo_gap_eV": {"r²SCAN+rVV10": 10.91, "HSE06-D3(BJ)": 11.49}}, "the bound molecule": {"bonded_neighbours_Å": {"Ru111": "H129 1.68, H128 1.73, O100 2.11, C116 2.11, C113 2.13, C112 2.16, C117 2.19, C118 2.20", "H128": "H129 0.89, Ru111 1.73", "H129": "H128 0.89, Ru111 1.68"}, "bader_charges_e": {"Ru111": 0.82, "H128": -0.07, "H129": 0.02, "sum over the atoms from the gas": -0.05}, "gap_eV": {"r²SCAN+rVV10": 2.73, "HSE06-D3(BJ)": 3.99}, "dipole_e_Å": 0.05}}, "vibrations": {"method": "r²SCAN+rVV10, harmonic, with imaginary wavenumbers written as negative", "moving_atoms": "H2", "zero_point_energy_less_the_reactants_eV": 0.17, "wavenumbers_per_cm": [2624, 1808, 1004, 717, 522, 478]}, "positions_Å": "Ru111 5.40 1.72 16.95; H128 5.35 0.01 16.68; H129 5.76 0.16 17.46"}, "reactions": [{"sort": "scission of its H–H bond across the fragment's bond to the face", "equation": "Ru(EtCp)* + H₂ → RuH(EtCp)* + H*, with that H on an atom that held the fragment", "reacting_bonds": {"where_the_path's_search_began": "with its hydrogen going to an O atom bonded to two Al and one Ru", "bonds_to_form": ["H129–O100", "Ru111–H128"], "bonds_to_break": ["H128–H129"], "bonds_free_to_break_or_stay": ["Ru111–O100"]}, "outcome": "Two saddles were found on the path.", "values": [{"quantity": "barrier, from the bound molecule to the highest saddle", "eV": {"r²SCAN+rVV10": 0.82, "HSE06-D3(BJ)": 0.88, "optB88-vdW": 0.8, "rev-vdW-DF2": 0.76, "ωB97M-V": 1.03}, "agreement": "The slab's 5 methods with dispersion span 0.27 eV, or 33% of r²SCAN+rVV10's value."}, {"quantity": "energy of the highest saddle, from the reactants apart", "eV": {"r²SCAN+rVV10": 0.61, "HSE06-D3(BJ)": 0.69, "optB88-vdW": 0.69, "rev-vdW-DF2": 0.61, "ωB97M-V": 0.82}, "agreement": "The slab's 5 methods with dispersion agree on the sign, and span 0.21 eV, or 34% of r²SCAN+rVV10's value."}, {"quantity": "reaction energy with all the products on the surface, from the reactants apart", "eV": {"r²SCAN+rVV10": 0.09, "HSE06-D3(BJ)": -0.01, "optB88-vdW": 0.26, "rev-vdW-DF2": 0.19, "ωB97M-V": 0.05}, "agreement": "The slab's 5 methods with dispersion lie on both sides of zero, and span 0.27 eV, about a value near zero."}], "states": [{"state": "the path's start", "is": "a minimum", "energy_eV": 0.12, "lengths_Å": {"H129–O100": 2.9, "Ru111–H128": 3.45, "H128–H129": 0.75, "Ru111–O100": 2.07}, "bonded_neighbours_Å": {"O100": "Al84 1.79, Al75 1.81, Ru111 2.07", "Ru111": "C117 2.07, C118 2.10, C116 2.10, C113 2.13, C112 2.15, O100 2.07, O86 2.31", "H128": "H129 0.75", "H129": "H128 0.75"}, "bader_charges_e": {"O100": -1.58, "Ru111": 0.81, "H128": 0.02, "H129": -0.03, "sum over the atoms from the gas": -0.01}, "gap_eV": {"r²SCAN+rVV10": 2.17, "HSE06-D3(BJ)": 3.51}, "dipole_e_Å": -0.12}, {"state": "saddle 1", "is": "a saddle", "energy_eV": 0.13, "lengths_Å": {"H129–O100": 2.74, "Ru111–H128": 2.8, "H128–H129": 0.76, "Ru111–O100": 2.09}, "angles_deg": {"H128–H129–O100": 104, "Ru111–O100–H129": 51, "H129–H128–Ru111": 31, "O100–Ru111–H128": 75}, "imaginary_wavenumber_per_cm": 98, "bonded_neighbours_Å": {"O100": "Al84 1.78, Al75 1.81, Ru111 2.09", "Ru111": "C117 2.07, C118 2.10, C116 2.10, C113 2.13, C112 2.15, O100 2.09, O86 2.35", "H128": "H129 0.76", "H129": "H128 0.76"}, "bader_charges_e": {"O100": -1.58, "Ru111": 0.81, "H128": 0.03, "H129": -0.04, "sum over the atoms from the gas": -0.02}, "gap_eV": {"r²SCAN+rVV10": 2.35, "HSE06-D3(BJ)": 3.66}, "dipole_e_Å": -0.08}, {"state": "intermediate 1", "is": "a minimum", "energy_eV": -0.22, "lengths_Å": {"H129–O100": 2.48, "Ru111–H128": 1.73, "H128–H129": 0.89, "Ru111–O100": 2.11}, "bonded_neighbours_Å": {"O100": "Al84 1.78, Al75 1.80, Ru111 2.11", "Ru111": "H129 1.68, H128 1.73, O100 2.11, C116 2.11, C113 2.13, C112 2.16, C117 2.19, C118 2.20", "H128": "H129 0.89, Ru111 1.73", "H129": "H128 0.89, Ru111 1.68"}, "bader_charges_e": {"O100": -1.57, "Ru111": 0.82, "H128": -0.07, "H129": 0.02, "sum over the atoms from the gas": -0.05}, "gap_eV": {"r²SCAN+rVV10": 2.73, "HSE06-D3(BJ)": 3.99}, "dipole_e_Å": 0.05, "other_bonds_since_the_reactants": "Ru111–H129 formed"}, {"state": "saddle 2", "is": "a saddle", "energy_eV": 0.61, "lengths_Å": {"H129–O100": 1.37, "Ru111–H128": 1.62, "H128–H129": 1.99, "Ru111–O100": 2.2}, "angles_deg": {"H128–H129–O100": 96, "Ru111–O100–H129": 47, "H129–H128–Ru111": 52, "O100–Ru111–H128": 81}, "imaginary_wavenumber_per_cm": 1002, "bonded_neighbours_Å": {"O100": "Al84 1.82, Al75 1.86, Ru111 2.20", "Ru111": "H128 1.62, H129 1.63, C113 2.13, C112 2.14, C116 2.15, C118 2.24, C117 2.26, O100 2.20, O86 2.23", "H128": "Ru111 1.62", "H129": "Ru111 1.63"}, "bader_charges_e": {"O100": -1.44, "Ru111": 0.73, "H128": -0.35, "H129": 0.25, "sum over the atoms from the gas": -0.1}, "gap_eV": {"r²SCAN+rVV10": 2.79, "HSE06-D3(BJ)": 4.07}, "dipole_e_Å": 0.07, "other_bonds_since_the_reactants": "O74–Al83 parted"}, {"state": "the path's end", "is": "a minimum", "energy_eV": 0.09, "lengths_Å": {"H129–O100": 0.97, "Ru111–H128": 1.67, "H128–H129": 2.78, "Ru111–O100": 2.35}, "bonded_neighbours_Å": {"O100": "H129 0.97, Al84 1.89, Al75 1.97, Ru111 2.35", "Ru111": "H128 1.67, C113 2.11, C116 2.12, C112 2.12, C118 2.18, C117 2.19, O86 2.26, O100 2.35", "H128": "Ru111 1.67, Al83 1.92", "H129": "O100 0.97"}, "bader_charges_e": {"O100": -1.45, "Ru111": 0.67, "H128": -0.48, "H129": 0.61, "sum over the atoms from the gas": 0.12}, "gap_eV": {"r²SCAN+rVV10": 2.65, "HSE06-D3(BJ)": 3.59}, "dipole_e_Å": -0.04, "other_bonds_since_the_reactants": "Al75–O79 and Al83–H128 formed, and O74–Al83 parted"}], "vibrations_at_its_top": {"method": "r²SCAN+rVV10, harmonic, with imaginary wavenumbers written as negative", "moving_atoms": "H2ORu", "zero_point_energy_less_the_reactants_eV": 0.11, "wavenumbers_per_cm": [1989, 1955, 881, 847, 705, 644, 511, 302, 284, 219, 208, -984]}, "positions_Å": {"saddle 2": "Al75 9.02 2.47 15.87; Al84 8.04 -0.06 15.56; O100 7.46 1.53 16.22; Ru111 5.35 1.85 16.78; H128 5.29 0.26 16.47; H129 6.75 1.27 17.36", "the path's end": "Al75 9.14 2.48 15.79; Al83 5.09 0.12 14.48; Al84 8.06 -0.10 15.56; O100 7.51 1.52 16.34; Ru111 5.21 1.82 16.77; H128 5.21 0.20 16.39; H129 7.50 1.49 17.31"}}, {"sort": "transfer of its hydrogen to the fragment's EtCp", "equation": "Ru(EtCp)* + H₂ → RuH* + EtCpH", "reacting_bonds": {"where_the_path's_search_began": "at the grafted Ru, with the molecule's hydrogen going straight to the EtCp", "bonds_to_form": ["H129–C116", "Ru111–H128"], "bonds_to_break": ["H128–H129"], "bonds_free_to_break_or_stay": ["Ru111–C112", "Ru111–C113", "Ru111–C116", "Ru111–C117", "Ru111–C118"]}, "outcome": "One saddle was found on the path. Another proposed path has a saddle 0.95 eV lower in r²SCAN+rVV10, but was passed over, as its product was poorer or its other stages higher or not found. The product has a lower form, which a learned potential found and DFT relaxed, and the way to it wasn't calculated.", "doubts": ["Some of these results are doubtful; see the notes after them."], "reference": "Its energies count from another form of the surface, 0.06 eV below the prepared one in r²SCAN+rVV10, unlike the binding's. A barrier from the bound molecule, and the rates, take each state from its own form of the surface, and the plain difference of the two states' energies is 0.06 eV smaller.", "values": [{"quantity": "barrier, from the bound molecule to the highest saddle", "eV": {"r²SCAN+rVV10": 1.31, "HSE06-D3(BJ)": 1.35, "optB88-vdW": 1.18, "rev-vdW-DF2": 1.24, "ωB97M-V": 1.45}, "agreement": "The slab's 5 methods with dispersion span 0.27 eV, or 21% of r²SCAN+rVV10's value."}, {"quantity": "energy of the highest saddle, from the reactants apart", "eV": {"r²SCAN+rVV10": 1.1, "HSE06-D3(BJ)": 1.16, "optB88-vdW": 1.08, "rev-vdW-DF2": 1.09, "ωB97M-V": 1.24}, "agreement": "The slab's 5 methods with dispersion agree on the sign, and span 0.16 eV, or 15% of r²SCAN+rVV10's value."}, {"quantity": "reaction energy with all the products on the surface, from the reactants apart", "eV": {"r²SCAN+rVV10": 0.26, "HSE06-D3(BJ)": 0.32, "optB88-vdW": 0.29, "rev-vdW-DF2": 0.28, "ωB97M-V": 0.49}, "agreement": "The slab's 5 methods with dispersion agree on the sign, and span 0.23 eV, or 88% of r²SCAN+rVV10's value."}, {"quantity": "reaction energy with the by-product in the gas, from the reactants apart", "eV": {"r²SCAN+rVV10": 3.97, "HSE06-D3(BJ)": 3.77, "optB88-vdW": 4.04, "rev-vdW-DF2": 4.06, "ωB97M-V": 3.88}, "agreement": "The slab's 5 methods with dispersion agree on the sign, and span 0.29 eV, or 7% of r²SCAN+rVV10's value."}, {"quantity": "the same, with the product in its settled form", "eV": {"r²SCAN+rVV10": 3.34, "HSE06-D3(BJ)": 3.16, "optB88-vdW": 3.5, "rev-vdW-DF2": 3.49, "ωB97M-V": 3.23}, "agreement": "The slab's 5 methods with dispersion agree on the sign, and span 0.34 eV, or 10% of r²SCAN+rVV10's value."}, {"quantity": "desorption energy of the by-product, which includes the surface's relaxation afterwards, with no barrier searched for", "eV": {"r²SCAN+rVV10": 3.71, "HSE06-D3(BJ)": 3.45, "optB88-vdW": 3.75, "rev-vdW-DF2": 3.78, "ωB97M-V": 3.39}, "agreement": "The slab's 5 methods with dispersion agree on the sign, and span 0.39 eV, or 11% of r²SCAN+rVV10's value."}], "notes": ["The search met a form of the surface 0.06 eV below the one that it began from, and energies count from the lower. A state that doesn't share that form may be too high by about as much.", "HSE06-D3(BJ)'s values are less sure, since the program warned of the settled product (dispersion reference change).", "In HSE06-D3(BJ) the atoms' moments differ much from r²SCAN+rVV10's in the surface after the step."], "states": [{"state": "the saddle", "is": "a saddle", "energy_eV": 1.1, "lengths_Å": {"H129–C116": 1.11, "Ru111–H128": 1.55, "H128–H129": 2.63, "Ru111–C112": 2.31, "Ru111–C113": 2.23, "Ru111–C116": 2.4, "Ru111–C117": 2.09, "Ru111–C118": 2.16}, "angles_deg": {"H128–H129–C116": 91, "Ru111–C116–H129": 85, "H129–H128–Ru111": 70, "C112–Ru111–H128": 139, "C113–Ru111–H128": 129, "C116–Ru111–H128": 91, "C117–Ru111–H128": 76, "C118–Ru111–H128": 105}, "imaginary_wavenumber_per_cm": 105, "bonded_neighbours_Å": {"Ru111": "H128 1.55, C117 2.09, C118 2.16, C113 2.23, C112 2.31, C116 2.40, O100 2.10, O86 2.24", "C112": "H119 1.09, C113 1.40, C118 1.44, Ru111 2.31", "C113": "C112 1.40, C114 1.49, C116 1.54, Ru111 2.23", "C116": "H125 1.10, H129 1.11, C117 1.51, C113 1.54, Ru111 2.40", "C117": "H126 1.08, C118 1.42, C116 1.51, Ru111 2.09", "C118": "H127 1.08, C117 1.42, C112 1.44, Ru111 2.16", "H128": "Ru111 1.55", "H129": "C116 1.11"}, "bader_charges_e": {"Ru111": 0.81, "C112": -0.12, "C113": -0.15, "C116": -0.02, "C117": -0.09, "C118": -0.11, "H128": -0.08, "H129": 0.02}, "gap_eV": {"r²SCAN+rVV10": 1.36, "HSE06-D3(BJ)": 2.58}, "dipole_e_Å": 0.06}, {"state": "the path's end", "is": "a minimum", "energy_eV": 0.26, "lengths_Å": {"H129–C116": 1.09, "Ru111–H128": 1.53, "H128–H129": 2.08, "Ru111–C112": 2.08, "Ru111–C113": 2.17, "Ru111–C116": 2.71, "Ru111–C117": 2.2, "Ru111–C118": 2.12}, "bonded_neighbours_Å": {"Ru111": "H128 1.53, O100 2.07, O86 2.30, C112 2.08, C118 2.12, C113 2.17, C117 2.20", "C112": "H119 1.08, C113 1.42, C118 1.45, Ru111 2.08", "C113": "C112 1.42, C114 1.49, C116 1.52, Ru111 2.17", "C116": "H129 1.09, H125 1.10, C117 1.52, C113 1.52", "C117": "H126 1.08, C118 1.41, C116 1.52, Ru111 2.20", "C118": "H127 1.08, C117 1.41, C112 1.45, Ru111 2.12", "H128": "Ru111 1.53", "H129": "C116 1.09"}, "bader_charges_e": {"Ru111": 0.8, "C112": -0.14, "C113": -0.07, "C116": 0.07, "C117": -0.09, "C118": -0.14, "H128": -0.04, "H129": -0.01}, "gap_eV": {"r²SCAN+rVV10": 1.86, "HSE06-D3(BJ)": 3.17}, "dipole_e_Å": -0.09}, {"state": "the surface after the step", "is": "a minimum", "lengths_Å": {"Ru111–H128": 1.55}, "bonded_neighbours_Å": {"Ru111": "H128 1.55, O100 1.97, O86 2.18", "H128": "Ru111 1.55"}, "bader_charges_e": {"Ru111": 0.67, "H128": -0.12}, "gap_eV": {"r²SCAN+rVV10": 1.86, "HSE06-D3(BJ)": 2.95}, "band_edges_from_the_vacuum_eV": {"r²SCAN+rVV10": {"highest_filled": -5.02, "lowest_empty": -3.17}, "HSE06-D3(BJ)": {"highest_filled": -5.63, "lowest_empty": -2.68}}, "dipole_e_Å": -0.42}, {"state": "the settled product", "bonded_neighbours_Å": {"Ru111": "H128 1.58, O100 2.02, O81 2.19", "H128": "Ru111 1.58"}, "bader_charges_e": {"Ru111": 0.77, "H128": -0.21}, "moments_muB": {"cell": 2.0, "Ru111": 1.81}, "gap_eV": {"r²SCAN+rVV10": 1.51, "HSE06-D3(BJ)": 3.04}, "dipole_e_Å": -0.5}], "notes_on_the_results": {"doubts": ["The single point of the saddle has a force of 0.15 eV/Å, where the run that made its structure had 0.01."]}}], "rates": {"about": "Rates are by transition-state theory, from each named method's energies on r²SCAN+rVV10's structures, with a value for each temperature. The spread is the range of the methods' logarithms. rev-vdW-DF2 and optB88-vdW are close kin, so their agreement shows little. Gases are ideal, with their translation, rigid rotation, symmetry number and spin. Calculated vibrations are r²SCAN+rVV10's harmonic ones, of the whole molecule and of the surface's light atoms that it engages. A small imaginary one counts as real, and any under 50 cm⁻¹ is raised to that. Estimated vibrations come from a rule of ours, which turns a gas's rigid motions into soft vibrations and is fitted to calculated ones, so their prefactors are only typical ones. On 919 calculated states, most of them outside that fit, it misses the free energy's thermal part by 12% on average (about 13-fold in a rate at 280 °C), and by far more with bulky ligands, so it's shifted to match a like calculated state where there is one. Where H₂ meets a precursor's fragment, the estimate for a top or an added product is instead the median of the like calculated ones, which misses those by 7% on average. Every site is taken to cover 0.2 nm², to match the calculated one, to ignore its neighbours and to trap each molecule that strikes it while it's empty. Desorption follows from that by detailed balance. “At once” marks a constant over kT/h, about 10¹³ s⁻¹, where this theory fails and no spread is given. A reaction's rate is how fast an unreacted site is converted for good, if that were its only reaction. A product can fall back until its by-product leaves, or until a further step uses it up, which is assumed to take a second. Only the time that a site spends unreacted is counted, so a rate can exceed that step's. The rate includes the wait for a molecule, so it can't exceed the collisions, and methods that all reach that limit may still differ on the barrier. Tunnelling, other conformers and a weakly bound molecule's free gliding are left out, so the spread isn't the whole error. These are single steps on an ideal face, and not rates of growth.", "celsius": [150, 250, 350, 450], "gas_pressure_Pa": 10, "log10_collisions_with_a_site_per_second": [5.3, 5.2, 5.2, 5.1], "the_whole_molecule": {"vibrations": "calculated", "entropy_of_adsorption_J_per_mol_K_at_250_C_and_1_bar": -128, "desorption": {"log10_rate_constant_per_second": {"r²SCAN+rVV10": ["at once", "at once", "at once", "at once"], "rev-vdW-DF2": ["at once", "at once", "at once", "at once"], "optB88-vdW": ["at once", "at once", "at once", "at once"], "HSE06-D3(BJ)": ["at once", "at once", "at once", "at once"], "ωB97M-V": ["at once", "at once", "at once", "at once"]}}, "log10_share_of_sites_taken_if_it_did_not_react": {"r²SCAN+rVV10": [-9.0, -9.3, -9.6, -9.7], "rev-vdW-DF2": [-9.8, -10.0, -10.1, -10.2], "optB88-vdW": [-10.3, -10.4, -10.4, -10.5], "HSE06-D3(BJ)": [-9.3, -9.6, -9.8, -9.9], "ωB97M-V": [-9.1, -9.4, -9.6, -9.8], "spread": [1.3, 1.1, 0.8, 0.8]}}, "reactions": [{"equation": "Ru(EtCp)* + H₂ → RuH(EtCp)* + H*, with that H on an atom that held the fragment", "note": "By r²SCAN+rVV10 at 150 °C its product mostly falls back, so its rate rests on the assumed further step, and would be higher if that is quicker.", "vibrations": "calculated", "over_its_transition_state_from_the_bound_molecule": {"log10_prefactor_per_second_at_250_C": 13.1, "arrhenius_activation_energy_eV_at_250_C": {"r²SCAN+rVV10": 0.79, "rev-vdW-DF2": 0.72, "optB88-vdW": 0.76, "HSE06-D3(BJ)": 0.84, "ωB97M-V": 0.99}, "log10_rate_constant_per_second": {"r²SCAN+rVV10": [3.7, 5.5, 6.7, 7.6], "rev-vdW-DF2": [4.5, 6.1, 7.2, 8.0], "optB88-vdW": [4.0, 5.7, 6.9, 7.8], "HSE06-D3(BJ)": [3.1, 5.0, 6.3, 7.2], "ωB97M-V": [1.3, 3.5, 5.1, 6.2], "spread": [3.2, 2.6, 2.1, 1.8]}}, "log10_reverse_rate_constant_per_second": {"r²SCAN+rVV10": [8.2, 9.1, 9.8, 10.2], "rev-vdW-DF2": [9.4, 10.1, 10.6, 11.0], "optB88-vdW": [9.3, 10.0, 10.5, 10.9], "HSE06-D3(BJ)": [6.2, 7.5, 8.4, 9.1], "ωB97M-V": [5.3, 6.8, 7.8, 8.5], "spread": [4.1, 3.3, 2.8, 2.5]}, "log10_rate_of_first_reaching_its_product_per_site_per_second": {"r²SCAN+rVV10": [-5.4, -3.9, -2.9, -2.1], "rev-vdW-DF2": [-5.3, -3.9, -2.8, -2.1], "optB88-vdW": [-6.3, -4.7, -3.5, -2.7], "HSE06-D3(BJ)": [-6.3, -4.6, -3.5, -2.7], "ωB97M-V": [-7.9, -5.9, -4.6, -3.6], "spread": [2.6, 2.0, 1.8, 1.5]}, "log10_rate_per_site_per_second_if_it_were_the_only_reaction": {"r²SCAN+rVV10": [-13.6, -13.0, -12.6, -12.4], "rev-vdW-DF2": [-14.8, -14.0, -13.5, -13.1], "optB88-vdW": [-15.6, -14.7, -14.0, -13.6], "HSE06-D3(BJ)": [-12.5, -12.1, -11.9, -11.7], "ωB97M-V": [-13.2, -12.7, -12.4, -12.1], "spread": [3.1, 2.6, 2.1, 1.9]}}, {"equation": "Ru(EtCp)* + H₂ → RuH* + EtCpH", "note": "By r²SCAN+rVV10 at 150 °C its product mostly falls back, so its rate rests on the assumed further step, and would be higher if that is quicker.", "vibrations": "calculated and estimated", "over_its_transition_state_from_the_bound_molecule": {"log10_prefactor_per_second_at_250_C": 13.2, "log10_rate_constant_per_second": {"r²SCAN+rVV10": [-2.0, 0.9, 2.9, 4.3], "rev-vdW-DF2": [-1.1, 1.6, 3.5, 4.8], "optB88-vdW": [-0.5, 2.1, 3.9, 5.2], "HSE06-D3(BJ)": [-2.5, 0.5, 2.6, 4.0], "ωB97M-V": [-3.6, -0.4, 1.8, 3.4], "spread": [3.1, 2.5, 2.1, 1.8]}}, "log10_rate_per_site_per_second_if_it_were_the_only_reaction": {"r²SCAN+rVV10": [-15.8, -15.0, -14.5, -14.1], "rev-vdW-DF2": [-16.0, -15.2, -14.6, -14.2], "optB88-vdW": [-16.2, -15.3, -14.7, -14.3], "HSE06-D3(BJ)": [-16.5, -15.6, -14.9, -14.5], "ωB97M-V": [-18.6, -17.3, -16.4, -15.8], "spread": [2.8, 2.3, 1.9, 1.7]}}]}, "notes_on_the_results": {"doubts": ["The fragment is taken as given. By r²SCAN+rVV10 at 250 °C and 10 Pa it forms at 10^-11.3 s⁻¹ for each site.", "The bound molecule has a bond far longer than in the gas (H–H, by 20%), so it's only loosely called whole.", "D3's coefficients for Ru switch near these structures, by a step of about 0.12 eV for each such atom, so HSE06-D3(BJ)'s values are less sure."]}, "run_times": ["r²SCAN+rVV10 relaxation, with the learned potential PET-MAD choosing the steps, 13 runs (112 to 129 atoms): 50 to 830 s each on 16 vCPUs (AMD EPYC, Intel Xeon).", "r²SCAN+rVV10 single point, with a search for lower electronic states, 27 runs (112 to 129 atoms): 73 to 574 s each on 16 vCPUs (AMD EPYC, Intel Xeon).", "r²SCAN+rVV10 relaxation of a molecule in the DFT code, with the learned potential PET-MAD choosing the steps, 2 runs (2 to 17 atoms): 13 to 23 s each on 8 vCPUs (AMD EPYC).", "r²SCAN+rVV10 single point of a molecule in the DFT code, with a search for lower electronic states, 2 runs (2 to 17 atoms): 18 to 48 s each on 8 vCPUs (AMD EPYC).", "search for the step's paths with the learned potential PET-MAD and D3(BJ), 2 runs (129 atoms): 5,879 to 15,525 s each on 16 vCPUs (AMD EPYC, Intel Xeon).", "first guesses at the step's saddles with the learned potential PET-MAD and D3(BJ), 2 runs (129 atoms): 359 to 485 s each on 16 vCPUs (AMD EPYC, Intel Xeon).", "searches for saddles and their ends with a learned potential, and not DFT, 6 runs (129 atoms): 6 to 375 s each on one shared H100.", "turning groups about their bonds, with no energies, 2 runs: 2 to 4 s each on 4 vCPUs (AMD EPYC).", "checks of the proposed structures with the learned potential PET-MAD and D3(BJ), 2 runs (129 atoms): 1,010 to 2,543 s each on 8 vCPUs (AMD EPYC).", "r²SCAN+rVV10 search for saddles and their ends in the DFT code, with the learned potential PET-MAD choosing the steps, 3 runs (129 atoms): 569 to 2,728 s each on 32 vCPUs (AMD EPYC, Intel Xeon).", "anneals by molecular dynamics, and relaxations with a learned potential, and not DFT, 3 runs (112 to 129 atoms): 28 to 53 s each on one shared H100.", "rev-vdW-DF2 single point of a molecule in the DFT code, with a search for lower electronic states, 2 runs (2 to 17 atoms): 10 to 59 s each on 8 vCPUs (AMD EPYC).", "optB88-vdW single point of a molecule in the DFT code, with a search for lower electronic states, 2 runs (2 to 17 atoms): 10 to 60 s each on 8 vCPUs (AMD EPYC).", "HSE06-D3(BJ) single point of a molecule in the DFT code, with a search for lower electronic states, 2 runs (2 to 17 atoms): 9 to 95 s each on 8 vCPUs (AMD EPYC).", "ωB97M-V single point of a molecule in the DFT code, with a search for lower electronic states, 2 runs (2 to 17 atoms): 25 to 207 s each on 8 vCPUs (AMD EPYC).", "rev-vdW-DF2 single point, with a search for lower electronic states, 3 runs (112 to 127 atoms): 42 to 113 s each on 16 vCPUs (AMD EPYC, Intel Xeon).", "optB88-vdW single point, with a search for lower electronic states, 3 runs (112 to 127 atoms): 35 to 101 s each on 16 vCPUs (AMD EPYC, Intel Xeon).", "HSE06-D3(BJ) single point, with a search for lower electronic states, 2 runs (127 atoms): 21 to 22 s each on one H100.", "ωB97M-V single point, with a search for lower electronic states, 2 runs (127 atoms): 45 to 52 s each on one H100.", "rev-vdW-DF2 single points on 5 structures in the DFT code, with a search for lower electronic states, 2 runs (129 atoms): 242 to 410 s each on 16 vCPUs (AMD EPYC, Intel Xeon).", "optB88-vdW single points on 5 structures in the DFT code, with a search for lower electronic states, 2 runs (129 atoms): 165 to 278 s each on 16 vCPUs (AMD EPYC, Intel Xeon).", "HSE06-D3(BJ) single points on 5 structures in the DFT code, with a search for lower electronic states (129 atoms): 83 s on one H100.", "ωB97M-V single points on 5 structures in the DFT code, with a search for lower electronic states (129 atoms): 194 s on one H100.", "HSE06-D3(BJ) single point, with a search for lower electronic states (112 atoms): 318 s on 16 vCPUs (AMD EPYC).", "ωB97M-V single point, with a search for lower electronic states (112 atoms): 1,680 s on 16 vCPUs (AMD EPYC).", "rev-vdW-DF2 single points on 4 structures in the DFT code, with a search for lower electronic states (129 atoms): 457 s on 16 vCPUs (Intel Xeon).", "optB88-vdW single points on 4 structures in the DFT code, with a search for lower electronic states (129 atoms): 319 s on 16 vCPUs (AMD EPYC).", "HSE06-D3(BJ) single points on 4 structures in the DFT code, with a search for lower electronic states (129 atoms): 1,384 s on 16 vCPUs (AMD EPYC).", "ωB97M-V single points on 4 structures in the DFT code, with a search for lower electronic states (129 atoms): 6,484 s on 16 vCPUs (AMD EPYC).", "HSE06-D3(BJ) single points on 5 structures in the DFT code, with a search for lower electronic states (129 atoms): 2,568 s on 16 vCPUs (Intel Xeon).", "ωB97M-V single points on 5 structures in the DFT code, with a search for lower electronic states (129 atoms): 7,534 s on 16 vCPUs (Intel Xeon).", "r²SCAN+rVV10 force constants by finite differences in the DFT code, 5 runs (127 to 129 atoms): 154 to 503 s each on 16 vCPUs (AMD EPYC, Intel Xeon).", "r²SCAN+rVV10 force constants by finite differences in the DFT code (2 atoms): 25 s on 8 vCPUs (AMD EPYC)."]}